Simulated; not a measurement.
{"formula": "CaFeIrP2", "space_group": "I-4m2", "property": "orbital make-up of the electronic states", "method": {"name": "r²SCAN, with Löwdin's projections of the states", "program": "our DFT code", "known_error": "In our tests on 61 crystals, our DFT code and VASP agreed within 0.05 eV on a centre and 1 point on a share nine times in ten, but another choice of orbitals often changes a share by 10 to 60% of itself, and typically moves a centre by 0.1 eV, or by 0.3 for an early metal's d and 0.7 for a metal's p."}, "notes": ["Our DFT code projects the states on free atoms' orbitals, made orthogonal by Löwdin's method, and our own script averages over energy, so counts and shares are approximate.", "A shell's centre is the mean energy of the middle 80% of its filled states, over all its element's atoms, and its marks are the means around their 10% and 90% points. Its count includes its share of the bonds, so a formally empty shell has one too.", "Energies are from the Fermi level, and states are counted down to −12 eV, or −17 for P 3p. A shell may have gaps between its marks, so its centre is a mean and needn't be a level. Weight in a distant band can pull a mark far out, and the centre too.", "Densities of states are of both spins, and are converged to about 5%, except beside narrow peaks and in dips. Those at the Fermi level are averaged over about 0.1 eV, so beside a steep edge they take in its tail.", "The rest of the states lies in shells that aren't named, such as most elements' outer s, or in no orbital, as between the atoms. Most metals' empty p shells aren't projected on, so their neighbours' counts and shares take in part of that weight.", "The empty d shell of Ca is projected on for the shares, and not for the counts.", "The d shell of Ca is wide enough to take in part of the neighbours' states, so its weight at the Fermi level can be too high.", "These states are calculated without spin–orbit coupling, which would split Ir 5d.", "The remaining notes are on the crystal's structure and ground state.", "r²SCAN puts the magnetic metals Cr, Fe and Co too low in energy beside many of their compounds, so one that has been made can seem unstable, most of all where that element is among its competing phases.", "r²SCAN can give a metal moments that are too large, or that the real one lacks, and can choose the wrong order."], "values": {"filled_shells": {"Fe 3d": {"electrons_per_atom": 7.0, "centre_eV": -2.41, "lower_mark_eV": -4.8, "upper_mark_eV": -0.6}, "Ir 5d": {"electrons_per_atom": 8.1, "centre_eV": -3.94, "lower_mark_eV": -6.5, "upper_mark_eV": -1.2}, "P 3p": {"electrons_per_atom": 3.8, "centre_eV": -5.19, "lower_mark_eV": -7.4, "upper_mark_eV": -1.7}}, "states_at_the_fermi_level_per_eV_per_atom": 0.56, "mean_states_per_eV_per_atom_in_ranges_from_the_fermi_level": {"−1.5 to 0 eV": 0.57, "−0.3 to 0 eV": 0.62, "0 to 0.3 eV": 0.51, "0 to 1.5 eV": 0.47}, "shares_at_the_fermi_level_percent": {"Fe 3d": 45, "Ir 5d": 19, "P 3p": 15, "Ca 3d": 9, "the rest": 12}, "states_at_the_fermi_level_per_eV_per_atom_of_its_element": {"Ca 3d": 0.26, "Fe 3d": 1.25, "Ir 5d": 0.53, "P 3p": 0.21}}, "structure": {"cell": {"a": 4.014, "c": 9.74}, "sites": [["Ca", "2a", 0, 0, 0], ["Fe", "2c", 0, 0.5, 0.25], ["Ir", "2d", 0, 0.5, 0.75], ["P", "4e", 0, 0, 0.3695]], "relaxed_in": "r²SCAN", "starting_structure": "a calculated one from the Alexandria database"}, "ground_state": {"method": "r²SCAN", "program": "our DFT code", "energy_above_hull_meV_per_atom": 81, "magnetic_order": "antiferromagnetic"}, "notes_on_the_results": {"notes": ["Within 1.5 eV of the Fermi level the density of states, per eV and atom and averaged over about 0.1 eV, is highest (0.82) at −0.90 eV. It stays above half of that from −1.28 to −0.53 eV. Within 1.5 eV of the Fermi level it is lowest (0.29) at −1.40 eV."]}, "run_times": {"this_property": ["Our DFT code, r²SCAN single point with density of states, 2 runs (10 atoms, 294 k-points, 2,352-point k-mesh for the density of states, spin-polarised): 95 to 96 s each on 16 vCPUs (AMD EPYC).", "Of these, the runs added for the analysis of the shells (methods run: r²SCAN) used 25 vCPU-minutes.", "Of these, the runs added for the analysis of the Fermi level (methods run: r²SCAN) used 26 vCPU-minutes.", "A calculation may also rest on runs that weren't added for it."]}}